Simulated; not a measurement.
{"formula": "NaMgAlCl6", "space_group": "P-31c", "property": "Bader charges", "method": {"name": "r²SCAN, with Bader's analysis of the density", "program": "our DFT code", "known_error": "In our tests on over 100 crystals, our DFT code's and VASP's mean charges of an element differed by 0.01 e in the median, and by about 0.3 e at most, in perchlorates, where our DFT code's match a calculation with all the electrons."}, "notes": ["A Bader charge is not an oxidation state: in a salt it's usually smaller, and in an alloy it also counts how the atoms share the space.", "Our own script averages the atoms' charges, and gives any maximum of the density on a bond between two like atoms of a non-metal or metalloid to those atoms.", "The remaining notes are on the crystal's structure and ground state.", "The gap of a halide in r²SCAN is typically 25 to 35% too narrow, by our tests."], "structure": {"cell": {"a": 6.25, "c": 12.166}, "sites": [["Na", "2b", 0, 0, 0], ["Mg", "2c", "1/3", "2/3", 0.25], ["Al", "2d", "2/3", "1/3", 0.25], ["Cl", "12i", 0.0192, 0.3716, 0.639]], "relaxed_in": "r²SCAN", "starting_structure": "a calculated one from the Alexandria database"}, "values": {"mean_charges_e": {"Na": 0.9, "Mg": 1.74, "Al": 2.48, "Cl": -0.85}, "mean_basin_volumes_Å3": {"Na": 9.7, "Mg": 5.5, "Al": 4.2, "Cl": 31.0}}, "ground_state": {"method": "r²SCAN", "program": "our DFT code", "energy_above_hull_meV_per_atom": 25, "magnetic_order": "none"}, "run_times": {"this_property": ["Our DFT code, r²SCAN single point with Bader charges (18 atoms, 108 k-points): 21 s on 4 vCPUs (Intel Xeon)."]}}